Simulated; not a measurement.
{"formula": "C12H12NaO12Tb", "space_group": "C222_1", "property": "one free layer's structure and bands, and the energy to peel it off the crystal", "method": {"name": "r²SCAN+rVV10, with HSE06 for the gap that is marked so", "program": "our DFT code", "known_error": "In our tests its exfoliation energies lay within the wide scatter of measurements for three crystals and 35% under the one measurement for a fourth, the gaps of 11 monolayers were on average a fifth narrower than tunnelling spectra give on a substrate (which itself narrows them), and the ionisation energies of three dichalcogenides were within 0.15 eV of the usual values on a substrate, so that with the narrow gaps their affinities came out 0.4 to 0.6 eV too large, while wide-gap BN's ionisation energy was 1.5 eV too small. Those tests were all without HSE06."}, "notes": ["The layers touch through hydrogen atoms and may be held by hydrogen bonds, which hold none of the crystals in our tests.", "X lies along the layer's a, and Y along its b.", "The band edges leave out the 4f levels of Tb, which may really lie in the gap and set the ionisation energy or the affinity.", "The layer's values leave out spin–orbit coupling.", "The shortest contact between the crystal's layers is H–O.", "The layer was relaxed with about 14 Å of vacuum between its images, keeping its symmetry, and wasn't tested for distortions or unstable vibrations. Its cell is converged to about 0.3% by its stress, with any steps made between relaxations in fixed cells.", "The space group and the ground state are the bulk crystal's, as are the sizes of the errors in the later notes, though their warnings about the method hold for the layer too.", "The remaining notes are on the crystal's structure and ground state.", "Tb is calculated as trivalent, with its 4f electrons held in the core, so their moment and levels are left out. Its PAW file is pslibrary's, regenerated with an added f projector that was set by agreement with VASP.", "Tb's filled 4f level can really lie above the anions' bands, and narrow the gap greatly.", "The gap in r²SCAN+rVV10 is usually too narrow, unless a real 4f level lies inside it."], "caution": "Some of these results are doubtful; see the notes after them.", "values": {"exfoliation_energy_meV_per_Å2": null, "exfoliation_energy_without_relaxing_the_layer_meV_per_Å2": 244.5, "layer_band_gap_eV": null, "layer_spacing_in_the_crystal_Å": 15.16, "shortest_contact_between_layers_Å": 1.59}, "structure": {"free_layer": {"layer_group_in_its_standard_setting": "p2_12_12", "cell": {"a": 6.692, "b": 7.652, "gamma": 90.0}, "columns": ["element", "x", "y", "height_Å"], "atoms": [["Na", 0.5, 0.5, -3.181], ["Na", 0.0, 0.0, 3.181], ["Tb", 0.0, 0.5, -1.63], ["Tb", 0.5, 0.0, 1.63], ["H", 0.3111, 0.5674, -8.42], ["H", 0.6889, 0.4326, -8.42], ["H", 0.3135, 0.5693, -5.94], ["H", 0.6865, 0.4307, -5.94], ["H", 0.1701, 0.2377, -5.211], ["H", 0.8299, 0.7623, -5.211], ["H", 0.2159, 0.0405, -5.192], ["H", 0.7841, 0.9595, -5.192], ["H", 0.1132, 0.1587, -3.072], ["H", 0.8868, 0.8413, -3.072], ["H", 0.2263, 0.9928, -1.35], ["H", 0.7737, 0.0072, -1.35], ["H", 0.2737, 0.4928, 1.35], ["H", 0.7263, 0.5072, 1.35], ["H", 0.3868, 0.6587, 3.072], ["H", 0.6132, 0.3413, 3.072], ["H", 0.2841, 0.5405, 5.192], ["H", 0.7159, 0.4595, 5.192], ["H", 0.3299, 0.7377, 5.211], ["H", 0.6701, 0.2623, 5.211], ["H", 0.1865, 0.0693, 5.94], ["H", 0.8135, 0.9307, 5.94], ["H", 0.1889, 0.0674, 8.42], ["H", 0.8111, 0.9326, 8.42], ["C", 0.0, 0.5, -10.057], ["C", 0.0, 0.5, -8.569], ["C", 0.177, 0.5378, -7.855], ["C", 0.823, 0.4622, -7.855], ["C", 0.178, 0.5375, -6.486], ["C", 0.822, 0.4625, -6.486], ["C", 0.0, 0.5, -5.756], ["C", 0.0, 0.5, -4.339], ["C", 0.088, 0.066, -1.184], ["C", 0.912, 0.934, -1.184], ["C", 0.3951, 0.6608, -0.152], ["C", 0.6049, 0.3392, -0.152], ["C", 0.1049, 0.1608, 0.152], ["C", 0.8951, 0.8392, 0.152], ["C", 0.412, 0.566, 1.184], ["C", 0.588, 0.434, 1.184], ["C", 0.5, 0.0, 4.339], ["C", 0.5, 0.0, 5.756], ["C", 0.322, 0.0375, 6.486], ["C", 0.678, 0.9625, 6.486], ["C", 0.323, 0.0378, 7.855], ["C", 0.677, 0.9622, 7.855], ["C", 0.5, 0.0, 8.569], ["C", 0.5, 0.0, 10.057], ["O", 0.0748, 0.3673, -10.561], ["O", 0.9252, 0.6327, -10.561], ["O", 0.2107, 0.1424, -4.629], ["O", 0.7893, 0.8576, -4.629], ["O", 0.1649, 0.513, -3.644], ["O", 0.8351, 0.487, -3.644], ["O", 0.0609, 0.1953, -2.187], ["O", 0.9391, 0.8047, -2.187], ["O", 0.3225, 0.5776, -1.127], ["O", 0.6775, 0.4224, -1.127], ["O", 0.4552, 0.8152, -0.217], ["O", 0.5448, 0.1848, -0.217], ["O", 0.0448, 0.3152, 0.217], ["O", 0.9552, 0.6848, 0.217], ["O", 0.1775, 0.0776, 1.127], ["O", 0.8225, 0.9224, 1.127], ["O", 0.4391, 0.6953, 2.187], ["O", 0.5609, 0.3047, 2.187], ["O", 0.3351, 0.013, 3.644], ["O", 0.6649, 0.987, 3.644], ["O", 0.2893, 0.6424, 4.629], ["O", 0.7107, 0.3576, 4.629], ["O", 0.4252, 0.8673, 10.561], ["O", 0.5748, 0.1327, 10.561]], "relaxed_in": "r²SCAN+rVV10"}, "bulk_crystal": {"cell": {"a": 6.792, "b": 30.317, "c": 7.408}, "sites": [["Na", "4b", 0, 0.1413, 0.25], ["Tb", "4b", 0, 0.6953, 0.25], ["H", "8c", 0.1111, 0.3494, 0.3819], ["H", "8c", 0.1083, 0.0987, 0.9118], ["H", "8c", 0.1197, 0.1038, 0.596], ["H", "8c", 0.2228, 0.2909, 0.2284], ["H", "8c", 0.185, 0.0309, 0.7621], ["H", "8c", 0.185, 0.0512, 0.2419], ["C", "4b", 0, 0.415, 0.25], ["C", "4b", 0, 0.4642, 0.25], ["C", "4b", 0, 0.5558, 0.25], ["C", "4b", 0, 0.6046, 0.25], ["C", "8c", 0.0916, 0.2863, 0.3119], ["C", "8c", 0.1076, 0.2429, 0.4128], ["C", "8c", 0.1782, 0.4671, 0.7451], ["C", "8c", 0.1778, 0.4873, 0.2566], ["O", "8c", 0.0095, 0.1007, 0.5141], ["O", "8c", 0.042, 0.2418, 0.5704], ["O", "8c", 0.0779, 0.3205, 0.4422], ["O", "8c", 0.1595, 0.3947, 0.2831], ["O", "8c", 0.1616, 0.3743, 0.7533], ["O", "8c", 0.1821, 0.2103, 0.332]], "relaxed_in": "r²SCAN+rVV10", "starting_structure": "a measured one from the Crystallography Open Database"}}, "ground_state": {"method": "r²SCAN+rVV10", "program": "our DFT code", "energy_above_hull_meV_per_atom": 134, "magnetic_order_without_4f_moments": "none"}, "notes_on_the_results": {"notes": ["As the free layer relaxes it breaks or forms bonds (Na–O goes from 2.31 to 3.65 Å), so it's no longer the crystal's layer. So the relaxed layer's figures are unreliable, and none is given as a value. Its structure is given as its runs left it.", "The layer changes its shape when it's freed, with atoms moving by up to 2.9 Å.", "The layer's gap comes out indirect, with its valence top at S and its conduction bottom at a point 0.6 of the way from Γ to X, but by under 0.1 eV, too little for the method to settle.", "In HSE06, by our DFT code, at the same positions and without spin–orbit coupling, the layer's gap is 1.39 eV, direct or nearly so. The crystal's gap in HSE06 is 3.77 eV."]}, "run_times": {"this_property": ["Our DFT code, r²SCAN+rVV10 single point, 7 runs (76 atoms): from 19 s (12 k-points, cell with vacuum) to 90 s (12 k-points, spin-polarised, cell with vacuum) on 16 vCPUs (AMD EPYC), summing to 4.4 min.", "Our DFT code, r²SCAN+rVV10 relaxation in a fixed cell, 6 runs (76 atoms, 12 k-points, cell with vacuum): from 41 s (9 steps) to 8.8 min (spin-polarised, 47 steps) on 16 vCPUs (AMD EPYC), summing to 20 min.", "Our DFT code, r²SCAN+rVV10 single point with band energies, 2 runs (76 atoms, 20 k-points, cell with vacuum): 61 s (bands at 23 k-points) and 80 s (bands at 47 k-points) on 16 vCPUs (AMD EPYC).", "Our DFT code, HSE06 single point with band energies (76 atoms, 9 k-points, bands at 2 k-points, cell with vacuum): 32 min on 32 vCPUs (AMD EPYC).", "Our DFT code, HSE06 single point with band energies (76 atoms, 9 k-points, bands at 1 k-point): 4.6 min on 16 vCPUs (AMD EPYC).", "Together these used 25 vCPU-hours."]}}